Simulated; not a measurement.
{"formula": "Sc4HfCo5", "space_group": "P4/mmm", "property": "electric field gradients and quadrupole couplings", "method": {"name": "r²SCAN", "program": "dft", "known_error": "In our tests on 74 crystals, none a known magnet or with a U, 83 quadrupole couplings lay typically 10% from the measured ones, but small ones can be far off, and in four salts with nearly degenerate d orbitals Fe's Mössbauer splittings were mostly 1.6 to 3 times too large."}, "notes": ["The gradients are for atoms at rest. Vzz is the tensor's principal value of largest size. A coupling is the size of eQVzz/h, for the isotope's tabulated quadrupole moment Q (Stone, IAEA, INDC(NDS)-0833, 2021). A site's number counts its element's sites in the structure's order.", "Spin–orbit coupling is left out, which can move the gradients at and beside Hf. In our tests it moved some heavy elements' by next to nothing, and Bi's in Bi₂Se₃ by over half.", "The gradients are those of the magnetic state, whose order, uneven filling of the orbitals or slight distortion can give a site a gradient or an asymmetry that the structure's symmetry forbids. Where it makes a site's atoms differ, the largest is given. An NQR line leaves out the hyperfine field of that order, which would split it.", "The remaining notes are on the crystal's structure and ground state.", "r²SCAN puts the magnetic metals Cr, Fe and Co too low in energy beside many of their compounds, so one that has been made can seem unstable, most of all where that element is among its competing phases.", "r²SCAN can give a metal moments that are too large, or that the real one lacks, and can choose the wrong order."], "caution": "Some of these results are doubtful; see the notes after them.", "structure": {"cell": {"a": 3.144, "c": 15.736}, "sites": [["Sc", "2g", 0, 0, 0.2019], ["Sc", "2g", 0, 0, 0.4005], ["Hf", "1a", 0, 0, 0], ["Co", "1d", 0.5, 0.5, 0.5], ["Co", "2h", 0.5, 0.5, 0.096], ["Co", "2h", 0.5, 0.5, 0.2993]], "relaxed_in": "r²SCAN", "starting_structure": "a calculated one from the Open Quantum Materials Database"}, "values": {"sites": {"Sc1": {"Vzz_1e21_V_per_m2": -0.21, "asymmetry": 0.0, "Vzz_axis": "along c", "isotope": "45Sc", "quadrupole_coupling_size_MHz": 1.11, "highest_NQR_line_MHz": 0.237}, "Sc2": {"Vzz_1e21_V_per_m2": -0.09, "asymmetry": 0.0, "Vzz_axis": "along c", "isotope": "45Sc", "quadrupole_coupling_size_MHz": 0.474, "highest_NQR_line_MHz": 0.102}, "Hf": {"Vzz_1e21_V_per_m2": 4.31, "asymmetry": 0.0, "isotope": "177Hf", "quadrupole_coupling_size_MHz": 352, "highest_NQR_line_MHz": 75.3}, "Co1": {"Vzz_1e21_V_per_m2": 0.11, "asymmetry": 0.0, "isotope": "59Co", "quadrupole_coupling_size_MHz": 1.1, "highest_NQR_line_MHz": 0.236}, "Co2": {"Vzz_1e21_V_per_m2": -0.5, "asymmetry": 0.0, "isotope": "59Co", "quadrupole_coupling_size_MHz": 5.12, "highest_NQR_line_MHz": 1.1}, "Co3": {"Vzz_1e21_V_per_m2": 0.23, "asymmetry": 0.0, "isotope": "59Co", "quadrupole_coupling_size_MHz": 2.29, "highest_NQR_line_MHz": 0.49}}}, "ground_state": {"method": "r²SCAN", "program": "dft", "energy_above_hull_meV_per_atom": 5, "magnetic_order": "ferromagnetic"}, "notes_on_the_results": {"notes": ["At Sc1, a coarser mesh of k-points changes the gradient by 10%.", "At Sc2, a coarser mesh of k-points changes the gradient by 21%.", "At Hf, Co1, Co2 and Co3, a coarser mesh of k-points may change the gradient by up to a quarter, or by 0.04 × 10²¹ V/m² where it is small."]}, "run_times": {"this_property": ["r²SCAN single point with electric field gradients, 2 runs (10 atoms, spin-polarised): 49 s (1,176 k-points) and 72 s (2,592 k-points) on 16 vCPUs (AMD EPYC)."]}}